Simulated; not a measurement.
{"formula": "ScAgInSn", "space_group": "Pmmm", "property": "optical response and colour of a metal", "method": {"name": "r²SCAN", "program": "dft", "known_error": "In our tests on 21 metals, its reflectance near 633 nm missed the measured one by 4 percentage points in the median, but by 19 to 28 in copper, TiN and AuAl₂, and in an earlier test by 38 in VN."}, "notes": ["The spectrum is that of independent particles, without local fields or spin–orbit coupling. The free electrons' damping isn't calculated, but taken as 0.1 eV. The transitions between bands are smeared by 0.1 eV, and their lifetimes, which would smooth peaks and dips, are left out.", "A reflectance is a flat surface's at normal incidence, and the colour is that of its mirror reflection in daylight. They and ε are means over polarisations. The film is free-standing and has that mean ε, and the sunlight is AM1.5G. The sphere is far smaller than the wavelength, and a value for a range is a mean over photon energy.", "r²SCAN puts the filled d bands of Ag too high, so any transitions from them begin too low, in a true metal by some tenths of an eV.", "The lowest plasmon is taken as the first energy at which ε₁ rises through zero with an ε₂ under 2, or under 5 if that zero is sharp. The strongest peak of energy loss can lie far higher. Over 8 eV ε₁ often grazes zero, so the plasmon can be many eV wide, and another zero could have counted. Its energy hasn't been tested against measurement.", "The remaining notes are on the crystal's structure and ground state.", "r²SCAN puts grey tin, the reference for Sn, about 0.1 eV per atom too far below white tin, the metal (against the real difference in Mehl et al., arXiv:2010.07168). So a metal's formation energy can be about 0.1 eV too high for each Sn atom, as our fit to measured intermetallics also finds, with a wide scatter. That changes its energy above the hull only where elemental Sn is a competing phase."], "structure": {"cell": {"a": 4.246, "b": 4.33, "c": 4.607}, "sites": [["Sc", "1a", 0, 0, 0], ["Ag", "1g", 0, 0.5, 0.5], ["In", "1d", 0.5, 0, 0.5], ["Sn", "1f", 0.5, 0.5, 0]], "relaxed_in": "r²SCAN", "starting_structure": "a calculated one from the Alexandria database"}, "values": {"unscreened_plasma_energy_of_free_electrons_eV": 5.39, "least_unscreened_plasma_energy_over_polarisations_eV": 4.95, "polarisation_of_plasmon_and_onset": "along a", "lowest_plasmon_eV": 12.85, "interband_onset_eV": null, "reflectance_percent": {"450 nm": 55, "550 nm": 64, "633 nm": 65, "650 nm": 65}, "permittivity_at_633_nm": {"ε1": -11, "ε2": 27}, "interband_ε2": {"0.5 eV": 23, "0.75 eV": 28, "1 eV": 32, "1.25 eV": 33, "1.5 eV": 36, "2 eV": 25, "3 eV": 13, "5 eV": 7.1}, "plasmonic_quality_−ε1/ε2_at_633_nm": 0.4, "colour_CIELAB": {"L*": 83, "a*": -1, "b*": 7, "C*": 7}, "sunlight_absorbed_by_an_opaque_piece_percent": 37, "daylight_through_a_10_nm_film_percent": 21, "width_of_hyperbolic_range_eV": 0.0, "absorption_of_a_small_sphere_in_water_um2_per_um3": {"400 to 700 nm": 15, "700 to 1350 nm": 4.4}, "mean_interband_ε2_from_800_to_2500_nm": 31}, "ground_state": {"method": "r²SCAN", "program": "dft", "energy_above_hull_meV_per_atom": 17, "magnetic_order": "none"}, "notes_on_the_results": {"notes": ["The free electrons' plasma energy is 5.39 eV (5.8 along a, 5.4 along b and 4.9 along c). The plasmon is given for light polarised along a, where the crystal conducts best. That polarisation's ε₁ first rises through zero at 1.58 eV, but with an ε₂ of 20 that is too damped to count as a plasmon. The lowest zero that is sharp, or has little loss, is the plasmon at 12.85 eV.", "Up to 8 eV, the mean ε₂ of the transitions between bands has a local peak of 36 at 1.5 eV. For light polarised along a, the ε₂ of the transitions between bands is already over 1 at 0.3 eV, the lowest energy that is looked at, so no onset is given. A clear window, in which it stays under 1 just above the plasmon, is looked for only where the plasmon lies under 5 eV.", "At 633 nm, by axis, ε is −2.2 + 20i along a, −13 + 27i along b and −17 + 34i along c. Depending on the polarisation, it reflects 56% along a, 68% along b and 72% along c, a contrast of 16 points.", "The absorption of a small sphere of it in water has no strong, clear peak between 0.5 and 5 eV, but rises to 75 μm² per μm³ by 5 eV. The sphere's plasmon needs ε₁ near −3.5 and a small ε₂.", "From 0.69 eV to 1.51 eV, ε₁ is negative for one polarisation and positive for another, and that is the widest of several such stretches. But to count as hyperbolic it has to be larger in size than ε₂ in both, and no such range is 0.05 eV wide. Within that stretch it comes nearest at 1.23 eV, where ε is −5.4 + 21i along a, 3.3 + 40i along b and 10 + 41i along c."]}, "run_times": {"this_property": ["r²SCAN single point with independent-particle optics (4 atoms, 686 k-points, 30 empty bands, k·p interpolation between the k-points): 5.7 min on 4 vCPUs (AMD EPYC)."]}}